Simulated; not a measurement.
{"formula": "Y3Ni6Si2", "space_group": "Im-3m", "property": "optical response and colour of a metal", "method": {"name": "r²SCAN", "program": "dft", "known_error": "In our tests on 21 metals, its reflectance near 633 nm missed the measured one by 4 percentage points in the median, but by 19 to 28 in copper, TiN and AuAl₂, and in an earlier test by 38 in VN."}, "notes": ["The spectrum is that of independent particles, without local fields or spin–orbit coupling. The free electrons' damping isn't calculated, but taken as 0.1 eV. The transitions between bands are smeared by 0.1 eV, and their lifetimes, which would smooth peaks and dips, are left out.", "A reflectance is a flat surface's at normal incidence, and the colour is that of its mirror reflection in daylight. They and ε are means over polarisations. The film is free-standing and has that mean ε, and the sunlight is AM1.5G. The sphere is far smaller than the wavelength, and a value for a range is a mean over photon energy.", "The lowest plasmon is taken as the first energy at which ε₁ rises through zero with an ε₂ under 2, or under 5 if that zero is sharp. The strongest peak of energy loss can lie far higher. Over 8 eV ε₁ often grazes zero, so the plasmon can be many eV wide, and another zero could have counted. Its energy hasn't been tested against measurement."], "structure": {"cell": {"a": 8.73}, "sites": [["Y", "12e", 0.2877, 0, 0], ["Ni", "24h", 0, 0.3293, 0.3293], ["Si", "8c", 0.25, 0.25, 0.25]], "relaxed_in": "r²SCAN", "starting_structure": "a calculated one from the Materials Project"}, "values": {"unscreened_plasma_energy_of_free_electrons_eV": 1.52, "lowest_plasmon_eV": 15.25, "interband_onset_eV": null, "reflectance_percent": {"450 nm": 44, "550 nm": 66, "633 nm": 67, "650 nm": 68}, "permittivity_at_633_nm": {"ε1": -12, "ε2": 26}, "interband_ε2": {"0.5 eV": 92, "0.75 eV": 58, "1 eV": 25, "1.25 eV": 21, "1.5 eV": 40, "2 eV": 25, "3 eV": 12, "5 eV": 6.9}, "plasmonic_quality_−ε1/ε2_at_633_nm": 0.45, "colour_CIELAB": {"L*": 84, "a*": -5, "b*": 17, "C*": 18}, "sunlight_absorbed_by_an_opaque_piece_percent": 40, "daylight_through_a_10_nm_film_percent": 23, "absorption_of_a_small_sphere_in_water_um2_per_um3": {"400 to 700 nm": 18, "700 to 1350 nm": 3.5}, "mean_interband_ε2_from_800_to_2500_nm": 42}, "ground_state": {"method": "r²SCAN", "program": "dft", "energy_above_hull_meV_per_atom": 0, "magnetic_order": "none"}, "notes_on_the_results": {"notes": ["The mean ε₁ first rises through zero at 1.00 eV, but with an ε₂ of 26 that is too damped to count as a plasmon. The lowest zero that is sharp, or has little loss, is the plasmon at 15.25 eV.", "Up to 8 eV, the mean ε₂ of the transitions between bands has local peaks of 51 at 1.6 eV and 7.9 at 4.8 eV. It is already over 1 at 0.3 eV, the lowest energy that is looked at, so no onset is given. A clear window, in which it stays under 1 just above the plasmon, is looked for only where the plasmon lies under 5 eV.", "Between 0.5 and 5 eV, a small sphere of it in water absorbs with its most prominent peak at 4.44 eV, where its cross-section for each volume is 68 μm² per μm³ and ε is −1.2 + 6.2i. The sphere's plasmon needs ε₁ near −3.5 and a small ε₂."]}, "run_times": {"this_property": ["r²SCAN single point with independent-particle optics (22 atoms, 6×6×6 k-mesh, 341 bands, k·p interpolation between the k-points): 2.9 min on 4 vCPUs (Intel Xeon)."]}}